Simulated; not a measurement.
{"formula": "LaRh6In5", "space_group": "Cmmm", "property": "electric field gradients and quadrupole couplings", "method": {"name": "r²SCAN", "program": "dft", "known_error": "In our tests on 74 crystals, 83 quadrupole couplings of various elements lay typically 10% from the measured ones, and within 25% four times in five, though small ones can be far off."}, "notes": ["The gradients are for atoms at rest. Vzz is the tensor's principal value of largest size. A coupling is the size of eQVzz/h, for the isotope's tabulated quadrupole moment Q (Stone, IAEA, INDC(NDS)-0833, 2021). A site's number counts its element's sites in the structure's order.", "Spin–orbit coupling is left out, which can move the gradients at and beside In. In our tests it moved some heavy elements' by next to nothing, and Bi's in Bi₂Se₃ by over half."], "caution": "Some of these results are doubtful; see the notes after them.", "structure": {"cell": {"a": 4.535, "b": 13.657, "c": 6.77}, "sites": [["La", "2a", 0, 0, 0], ["Rh", "4l", 0, 0.5, 0.269], ["Rh", "8n", 0, 0.1713, 0.2606], ["In", "2d", 0, 0, 0.5], ["In", "4i", 0, 0.3289, 0], ["In", "4j", 0, 0.334, 0.5]], "relaxed_in": "r²SCAN", "starting_structure": "a calculated one from the Alexandria database"}, "values": {"sites": {"La": {"Vzz_1e21_V_per_m2": 4.92, "asymmetry": 0.27, "isotope": "139La", "quadrupole_coupling_size_MHz": 24.5, "highest_NQR_line_MHz": 5.22}, "Rh1": {"Vzz_1e21_V_per_m2": -3.33, "asymmetry": 0.73}, "Rh2": {"Vzz_1e21_V_per_m2": 3.62, "asymmetry": 0.12}, "In1": {"Vzz_1e21_V_per_m2": 4.25, "asymmetry": 0.84, "Vzz_axis": "along b", "isotope": "115In", "quadrupole_coupling_size_MHz": 79.3, "highest_NQR_line_MHz": 12.4}, "In2": {"Vzz_1e21_V_per_m2": 0.41, "asymmetry": 0.15, "Vzz_axis": "along a", "isotope": "115In", "quadrupole_coupling_size_MHz": 7.66, "highest_NQR_line_MHz": 1.27}, "In3": {"Vzz_1e21_V_per_m2": 1.26, "asymmetry": 0.07, "Vzz_axis": "along a", "isotope": "115In", "quadrupole_coupling_size_MHz": 23.6, "highest_NQR_line_MHz": 3.93}}}, "ground_state": {"method": "r²SCAN", "program": "dft", "energy_above_hull_meV_per_atom": 40, "magnetic_order": "none"}, "notes_on_the_results": {"notes": ["At In2, a coarser mesh of k-points changes the gradient by 7%.", "By Löwdin's projections, In1's p orbital along the axis of Vzz holds 0.67 electrons, and the two across it 0.69 each on average; In2's p orbital along the axis of Vzz holds 0.68 electrons, and the two across it 0.70 each on average; In3's p orbital along the axis of Vzz holds 0.70 electrons, and the two across it 0.71 each on average. These counts move charge from anions to cations, so they compare only between sites with like neighbours, and to about 0.03 electron. In our tests an imbalance of under 0.2 electron followed the gradient poorly.", "At La, Rh1 and Rh2, a coarser mesh of k-points may change the gradient by up to a quarter, or by 0.04 × 10²¹ V/m² where it is small.", "Where the asymmetry is near 1, Vzz's sign and axis say little."]}, "run_times": {"this_property": ["r²SCAN single point with electric field gradients, 2 runs (12 atoms): 13 s (432 k-points) and 19 s (900 k-points) on 16 vCPUs (AMD EPYC).", "r²SCAN single point (12 atoms, 432 k-points): 18 s on 16 vCPUs (AMD EPYC).", "Together these used 13 vCPU-minutes."]}}